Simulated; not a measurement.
{"formula": "CsMoO(P2O7)", "space_group": "P2_1/c", "property": "band gap", "method": {"name": "HSE06, without phonons or spin–orbit coupling", "program": "dft", "known_error": "In our one test on a magnet of a 4d or 5d metal HSE06's gap was about 2 eV wider than the measured one, and in 44 magnetic insulators of 3d metals it missed by 0.7 eV on average."}, "notes": ["Whether the gap is direct is judged in the zone of the magnetic cell, which is twice as large as the crystal's primitive cell and folds its bands.", "Excitations within a partly filled d shell can absorb light far below this gap.", "An atomic sphere holds only a third to three quarters of a 4d or 5d ion's spin.", "The remaining notes are on the crystal's structure and ground state.", "The gap in r²SCAN+U may be too narrow, but a U on Mo or W can also open a gap in a crystal that is really a metal.", "r²SCAN+U can choose the wrong magnetic order, or give one to a crystal that really has none.", "A U can give moments to a compound with one d electron that really has none, as it does the metal SrVO₃, and VO₂, whose ions really pair."], "caution": "Some of these results are doubtful; see the notes after them.", "values": {"band_gap_eV": 3.24, "gap_type": "direct", "least_direct_gap_eV": 3.24, "sizes_of_the_largest_moments_within_atomic_spheres_μB": {"Mo": 0.42}}, "structure": {"cell": {"a": 5.16, "b": 11.869, "c": 12.99, "beta": 111.51}, "sites": [["Cs", "4e", 0.2193, 0.1557, 0.4497], ["Mo", "4e", 0.4507, 0.5492, 0.6895], ["P", "4e", 0.0418, 0.6719, 0.8069], ["P", "4e", 0.1388, 0.6006, 0.4165], ["O", "4e", 0.1296, 0.6975, 0.33], ["O", "4e", 0.1483, 0.6046, 0.91], ["O", "4e", 0.161, 0.0684, 0.1014], ["O", "4e", 0.1617, 0.6435, 0.7184], ["O", "4e", 0.279, 0.1783, 0.7486], ["O", "4e", 0.2876, 0.5065, 0.3817], ["O", "4e", 0.2894, 0.6444, 0.5322], ["O", "4e", 0.4453, 0.5278, 0.1944]], "relaxed_in": "r²SCAN+U (U = 2.7 eV on Mo)", "starting_structure": "a measured one from the Crystallography Open Database"}, "ground_state": {"method": "r²SCAN+U", "program": "dft", "energy_above_hull_meV_per_atom": 0, "band_gap_eV": 2.68, "magnetic_order": "antiferromagnetic"}, "notes_on_the_results": {"notes": ["HSE06 can hold up moments and open a false gap in a compound of a 4d or 5d metal that is really a metal, as many ruthenates and molybdates are."]}, "run_times": {"this_property": ["HSE06 single point (96 atoms, 4 k-points, spin-polarised): 1.7 min on 32 vCPUs (AMD EPYC)."]}}